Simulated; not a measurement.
{"material": "amorphous SiO₂/largely crystalline HfO₂ with an oxide layer of 50% Ge and 50% Rb, at 3.6×10¹⁴ cations/cm²", "family": "thinner and thicker dipole layers between amorphous silica and largely crystalline hafnia", "design": {"dopant": "Rb", "codopant": "Ge", "share": 50, "cations": 4}, "added_cations_1e14_per_cm2": {"Ge": 1.81, "Rb": 1.81}, "method": "Learned potentials made this structure. NEP89 quenched the two films, and PET-MAD relaxed them, and then, with every mass set to 25 u, melted the middle of the stack at 5000 K, held it at 3200 K for 4.5 ps, cooled it to 1400 K in 9 ps and then to 100 K, and relaxed it. r²SCAN at 500 eV (PAW, Γ point, dipole correction) then relaxed it for up to 12 steps, towards 0.12 eV/Å. Atoms tagged 0 stayed where the potentials put them, and those tagged 2 moved as one body. The undoped stacks' and crystalline oxides' values were calculated beforehand in the DFT code, with the same PAW files. A threshold shift is the vacuum step of a blank, which is the same stack with a layer of HfO₂, less this stack's. The blank's layer has as many cations as this one. What HSE06 adds to the blank is taken from a blank with eight. No cell was tested for whether bonds still join the silica to the hafnia.", "check_against_measurements": "At this dose the method failed its check. With La, Al and Y, mean shifts from the blank were 0.165 V off, where predicting no shift gives 0.166, though the three came out in the measured order. From the stack with no layer, which wasn't the check's zero, they were 0.05 V off. The measured values were interpolated or scaled from other doses, and the other elements and quantities are unchecked at this one. No measured shift was compared for Ge. No measured shift was compared for Rb.", "limits": "There is no silicon channel, gate metal or fixed charge, and the layer was put at the interface by hand. The potentials have no explicit long-range electrostatics. PET-MAD's energies favour large dipoles more than r²SCAN's do, so it probably exaggerates differences between layers. The slab's free faces can set its gap. The melt's height is fixed by an assumed volume for each oxide, which the added thickness mostly repeats.", "note": "This is one small glass. Its step scatters from glass to glass by 0.6 to 1.2 V, depending on the layer, so only the mean of many is a prediction. A state's shares are as the DFT code divides it among the atoms, and another division would give other shares.", "zero_of_the_shifts": "The blank only adds HfO₂ to HfO₂, which should shift nothing, yet its vacuum step lies 0.21 ± 0.05 V from that of the stack with no layer, for an unknown cause. So the zero of these shifts is unsure by about that much, and those from the blank were mostly more negative than the measured ones.", "threshold_shift_of_all_cells_V": {"mean": -0.811, "standard_error": 0.086, "cells": 125, "mean_from_the_stack_with_no_layer": -0.596}, "r2SCAN": {"vacuum_step_hafnia_less_silica_eV": -0.801, "slab_gap_eV": 4.279, "highest_filled_state_shares": {"Si": 0.0, "O": 0.94, "Hf": 0.06, "Ge": 0.0, "Rb": 0.0}, "lowest_empty_state_shares": {"Si": 0.03, "O": 0.48, "Hf": 0.39, "Ge": 0.09, "Rb": 0.01}, "threshold_shift_V": -0.533, "largest_force_left_eV_per_angstrom": 0.119, "dopants": {"Ge": {"effective_coordination_number": 4.27, "oxygen_bond_angstrom": 1.792, "share_of_its_oxygens_on_Si": 0.44, "share_of_its_oxygens_on_Hf": 0.67}, "Rb": {"effective_coordination_number": 7.96, "oxygen_bond_angstrom": 3.006, "share_of_its_oxygens_on_Si": 0.62, "share_of_its_oxygens_on_Hf": 0.69}}, "Si_O_Si_bridges": 41, "oxygens_on_one_Si": 14, "O_O_bonds": 0}, "structure_from_the_learned_potentials": {"cell_angstrom": [10.5, 10.5, 28.0], "elements": "Si O O Si Si O O O O Si O O O Si O Si O Si O O O O Si O Si Si Si Si O O Si O O O Si Si Si Si O O O O Si O O O Si O O O O O O O O Si O O O O O O O O O Si O Si O Si O Si O O O Hf O O Hf O Hf Hf Hf O O Hf Hf O Hf O O O Hf O Hf O O O O O Hf Hf O O Hf O Hf O O O O O O Hf Hf O O Hf O O O O O Hf O Hf O O O Hf O Hf O O O Hf Hf O O Hf O O O O O O Ge Ge Rb O O Rb O", "tags": "011110101110101011011100011100110011010010000101001111111101111000100001212211212121211222211211112122212211112111122122121122222212211212112121111111111", "positions_angstrom": [[6.169, 8.598, 8.472], [0.865, 10.223, 11.273], [9.869, 3.09, 9.81], [9.845, 9.929, 10.812], [7.682, 5.799, 11.68], [3.147, 6.063, 6.712], [3.604, 5.471, 10.367], [7.966, 6.501, 5.969], [5.413, 8.168, 9.863], [7.426, 9.993, 12.813], [7.806, 6.195, 13.225], [3.481, 0.656, 8.132], [8.812, 4.618, 11.532], [1.668, 5.991, 7.403], [6.125, 9.729, 11.852], [1.436, 3.488, 6.103], [2.54, 9.943, 13.222], [2.408, 10.42, 11.702], [7.749, 8.847, 8.663], [10.215, 7.999, 14.465], [5.026, 1.334, 10.126], [2.027, 7.123, 11.561], [9.06, 3.06, 6.449], [9.16, 4.525, 7.093], [2.323, 1.757, 8.32], [10.232, 3.923, 11.151], [4.566, 5.013, 11.584], [2.064, 6.024, 10.358], [2.502, 4.258, 5.09], [5.231, 5.897, 5.312], [8.722, 7.769, 9.409], [7.371, 8.973, 14.086], [0.892, 1.212, 8.841], [1.892, 6.64, 8.882], [4.902, 8.882, 11.239], [2.034, 1.206, 16.397], [6.396, 6.218, 6.456], [3.046, 7.075, 12.83], [6.425, 4.864, 7.394], [9.197, 1.808, 7.482], [6.119, 5.375, 11.417], [5.918, 7.503, 7.312], [6.14, 3.351, 6.816], [2.119, 2.193, 6.767], [5.834, 2.175, 7.886], [2.954, 2.813, 9.411], [3.899, 4.96, 5.74], [3.528, 9.656, 10.812], [10.445, 3.09, 5.509], [4.702, 3.563, 6.067], [2.178, 7.497, 14.147], [2.802, 1.489, 11.654], [0.898, 4.965, 10.715], [0.34, 3.057, 12.406], [4.408, 7.895, 12.452], [3.829, 2.275, 10.69], [4.466, 3.402, 11.643], [9.175, 0.595, 9.899], [7.493, 2.953, 5.934], [3.774, 5.57, 12.944], [7.994, 6.967, 10.613], [10.0, 8.564, 9.957], [9.284, 2.944, 14.751], [9.209, 6.753, 8.3], [0.376, 6.528, 6.482], [5.028, 0.92, 8.551], [8.798, 9.623, 11.994], [9.854, 1.72, 8.965], [5.696, 10.062, 8.051], [9.309, 6.097, 6.852], [1.32, 4.409, 7.463], [2.194, 5.0, 17.41], [7.338, 10.16, 21.092], [9.343, 10.006, 16.254], [2.084, 2.424, 22.858], [5.588, 3.796, 21.382], [9.217, 1.151, 18.743], [7.478, 1.011, 13.3], [3.84, 6.379, 22.485], [1.912, 8.733, 19.205], [2.088, 3.794, 21.385], [0.978, 9.55, 14.349], [9.087, 9.046, 21.385], [5.648, 1.142, 18.588], [5.59, 5.234, 22.908], [8.435, 4.996, 14.675], [10.256, 10.2, 17.929], [7.336, 7.634, 20.901], [0.34, 6.381, 22.485], [0.335, 7.633, 20.9], [9.088, 7.675, 22.858], [5.567, 8.887, 19.286], [7.397, 1.974, 15.076], [5.59, 10.484, 22.908], [0.193, 7.098, 18.829], [5.688, 3.587, 19.246], [8.875, 6.378, 18.824], [8.954, 3.664, 19.321], [2.085, 7.674, 22.86], [9.444, 8.844, 19.131], [2.087, 9.045, 21.386], [7.34, 6.381, 22.484], [3.832, 7.633, 20.902], [7.707, 2.681, 16.932], [0.338, 1.131, 22.483], [0.338, 10.158, 21.094], [0.197, 2.874, 18.804], [5.407, 6.46, 18.415], [0.979, 1.414, 17.63], [0.676, 4.41, 17.586], [0.334, 2.382, 20.898], [3.518, 4.069, 17.362], [2.267, 5.765, 15.968], [8.44, 8.323, 15.558], [7.105, 7.349, 18.756], [9.088, 10.484, 22.908], [3.831, 2.382, 20.899], [7.372, 2.356, 18.776], [0.34, 4.91, 21.095], [2.088, 10.483, 22.909], [2.141, 3.244, 19.368], [5.585, 2.426, 22.854], [2.245, 6.191, 18.57], [3.766, 7.708, 18.752], [2.091, 5.233, 22.91], [3.838, 1.132, 22.483], [9.085, 2.426, 22.854], [3.838, 4.909, 21.095], [5.586, 7.675, 22.856], [9.088, 3.796, 21.382], [10.435, 5.339, 14.58], [7.339, 1.132, 22.481], [3.837, 10.158, 21.095], [6.063, 0.644, 15.774], [10.452, 0.592, 13.757], [5.587, 9.046, 21.384], [4.025, 2.622, 18.687], [7.333, 2.385, 20.898], [6.782, 3.767, 14.571], [5.526, 10.064, 17.322], [9.089, 5.234, 22.908], [1.616, 2.204, 15.134], [7.339, 4.911, 21.092], [4.056, 8.759, 17.103], [3.508, 1.374, 17.013], [7.086, 8.673, 17.167], [0.844, 6.63, 15.288], [0.185, 2.287, 13.99], [4.094, 3.055, 14.478], [1.649, 10.15, 16.093], [0.273, 7.473, 16.837], [5.1, 6.442, 15.528], [8.001, 6.389, 15.966]]}, "structure_after_r2SCAN": {"cell_angstrom": [10.5, 10.5, 28.0], "elements": "Si O O Si Si O O O O Si O O O Si O Si O Si O O O O Si O Si Si Si Si O O Si O O O Si Si Si Si O O O O Si O O O Si O O O O O O O O Si O O O O O O O O O Si O Si O Si O Si O O O Hf O O Hf O Hf Hf Hf O O Hf Hf O Hf O O O Hf O Hf O O O O O Hf Hf O O Hf O Hf O O O O O O Hf Hf O O Hf O O O O O Hf O Hf O O O Hf O Hf O O O Hf Hf O O Hf O O O O O O Ge Ge Rb O O Rb O", "tags": "011110101110101011011100011100110011010010000101001111111101111000100001212211212121211222211211112122212211112111122122121122222212211212112121111111111", "positions_angstrom": [[6.169, 8.598, 8.472], [0.863, 10.209, 11.313], [9.859, 3.097, 9.793], [9.845, 9.929, 10.828], [7.662, 5.822, 11.67], [3.147, 6.063, 6.712], [3.59, 5.48, 10.368], [7.966, 6.501, 5.969], [5.406, 8.194, 9.866], [7.423, 10.042, 12.814], [7.81, 6.248, 13.202], [3.481, 0.656, 8.132], [8.778, 4.639, 11.49], [1.668, 5.991, 7.403], [6.121, 9.759, 11.858], [1.436, 3.488, 6.103], [2.578, 10.062, 13.255], [2.41, 10.46, 11.714], [7.749, 8.847, 8.663], [10.181, 8.133, 14.441], [5.022, 1.351, 10.123], [2.013, 7.15, 11.536], [9.06, 3.06, 6.449], [9.16, 4.525, 7.093], [2.323, 1.757, 8.32], [10.201, 3.953, 11.126], [4.546, 5.036, 11.594], [2.05, 6.032, 10.356], [2.502, 4.258, 5.09], [5.231, 5.897, 5.312], [8.72, 7.773, 9.408], [7.363, 9.047, 14.104], [0.892, 1.212, 8.841], [1.892, 6.64, 8.882], [4.9, 8.913, 11.244], [1.964, 1.36, 16.401], [6.396, 6.218, 6.456], [3.019, 7.119, 12.81], [6.425, 4.864, 7.394], [9.197, 1.808, 7.482], [6.094, 5.405, 11.429], [5.918, 7.503, 7.312], [6.14, 3.351, 6.816], [2.119, 2.193, 6.767], [5.834, 2.175, 7.886], [2.971, 2.84, 9.376], [3.899, 4.96, 5.74], [3.523, 9.686, 10.825], [10.445, 3.09, 5.509], [4.702, 3.563, 6.067], [2.134, 7.587, 14.096], [2.759, 1.533, 11.599], [0.874, 4.986, 10.694], [0.311, 3.116, 12.392], [4.389, 7.931, 12.451], [3.825, 2.304, 10.673], [4.451, 3.424, 11.645], [9.191, 0.593, 9.903], [7.493, 2.953, 5.934], [3.737, 5.61, 12.94], [7.964, 6.981, 10.593], [9.994, 8.564, 9.971], [9.256, 3.025, 14.746], [9.209, 6.753, 8.3], [0.376, 6.528, 6.482], [5.028, 0.92, 8.551], [8.79, 9.644, 12.003], [9.854, 1.72, 8.965], [5.696, 10.062, 8.051], [9.309, 6.097, 6.852], [1.32, 4.409, 7.463], [2.11, 5.21, 17.424], [7.233, 10.402, 21.058], [9.259, 10.177, 16.269], [1.979, 2.666, 22.823], [5.483, 4.038, 21.348], [9.129, 1.373, 18.694], [7.483, 1.069, 13.276], [3.735, 6.621, 22.451], [1.802, 9.0, 19.154], [1.982, 4.036, 21.35], [0.994, 9.649, 14.341], [8.982, 9.288, 21.351], [5.593, 1.354, 18.543], [5.485, 5.476, 22.874], [8.387, 5.088, 14.693], [10.195, 10.399, 17.928], [7.231, 7.876, 20.866], [0.235, 6.623, 22.451], [0.23, 7.875, 20.866], [8.982, 7.918, 22.824], [5.449, 9.126, 19.249], [7.347, 2.092, 15.022], [5.484, 10.726, 22.874], [0.06, 7.278, 18.816], [5.587, 3.803, 19.205], [8.747, 6.594, 18.812], [8.86, 3.886, 19.286], [1.98, 7.916, 22.826], [9.326, 9.058, 19.102], [1.982, 9.287, 21.352], [7.234, 6.623, 22.45], [3.727, 7.875, 20.867], [7.608, 2.899, 16.865], [0.233, 1.374, 22.448], [0.232, 10.401, 21.06], [0.101, 3.089, 18.771], [5.288, 6.693, 18.399], [0.904, 1.624, 17.608], [0.574, 4.654, 17.582], [0.229, 2.624, 20.864], [3.422, 4.259, 17.347], [2.192, 5.964, 15.978], [8.419, 8.448, 15.604], [6.978, 7.576, 18.747], [8.982, 10.726, 22.874], [3.726, 2.624, 20.865], [7.29, 2.587, 18.72], [0.234, 5.152, 21.061], [1.983, 10.725, 22.875], [2.041, 3.479, 19.335], [5.48, 2.668, 22.82], [2.158, 6.414, 18.568], [3.649, 7.958, 18.717], [1.985, 5.475, 22.876], [3.733, 1.374, 22.449], [8.98, 2.668, 22.82], [3.733, 5.151, 21.061], [5.48, 7.917, 22.822], [8.983, 4.038, 21.348], [10.385, 5.441, 14.573], [7.233, 1.374, 22.447], [3.732, 10.4, 21.061], [5.969, 0.817, 15.71], [10.442, 0.665, 13.747], [5.482, 9.288, 21.35], [3.94, 2.823, 18.672], [7.228, 2.627, 20.864], [6.743, 3.86, 14.453], [5.432, 10.275, 17.276], [8.984, 5.476, 22.874], [1.576, 2.325, 15.109], [7.234, 5.153, 21.058], [3.964, 8.972, 17.055], [3.439, 1.522, 17.015], [6.98, 8.844, 17.124], [0.762, 6.765, 15.259], [0.149, 2.364, 13.973], [4.042, 3.237, 14.542], [1.554, 10.309, 16.108], [0.135, 7.608, 16.812], [5.06, 6.678, 15.505], [7.939, 6.511, 15.942]]}, "run_times": ["melt and quench of 2 cells with the learned potential PET-MAD, 64 runs (153 atoms): 1,929 to 5,661 s each on 4 vCPUs (AMD EPYC, Intel Xeon).", "r²SCAN relaxation, 128 runs (153 atoms): 96 to 841 s each on 16 vCPUs (AMD EPYC, Intel Xeon).", "HSE06 single point, 4 runs (153 atoms): 446 to 728 s each on 16 vCPUs (AMD EPYC, Intel Xeon)."]}